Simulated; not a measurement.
{"step": "Si–H + H on an anion → bare Si + H₂, in a cell of charge +1", "site": "a dangling bond on Si, backed by three Si", "place": "0.7 Å into the Si from interface 2, Si(001) under SiO₂", "stack": "SiO₂ on Si(001)", "series": ["H that takes the H off one passivated site (at H137, a dangling bond on Si, backed by three Si) in a stack of SiO₂ on Si(001), by that H", "the step X–H + H on an anion → bare X + H₂, in a cell of charge +1 (X is the site's own atom), at the dangling bonds in a stack of SiO₂ on Si(001)"], "model": "The clean cell has 258 atoms and is 12.2 × 12.2 Å in the plane. It repeats 18 Å of Si and 12 Å of amorphous SiO₂, with no vacuum. In the plane the Si has r²SCAN's lattice constant (a = 5.444 Å). The film is one small, fully bonded network of about 2.3 g/cm³, which stands in for the glass. The channel's atoms with one, two and three bonds to O number 2, 6 and 2 at interface 1, and 4, 5 and 2 at interface 2. The cell is one of 48 networks that were annealed by switching bonds under a model of springs, with six H atoms on chosen sorts of site. The learned potential PET-MAD relaxed the lowest, and r²SCAN chose among eight for a low energy, a clean gap, a small field in the channel and a usual density. The cell was aged until 47 anneals and pushes with PET-MAD proposed nothing that r²SCAN put 0.01 eV lower. r²SCAN then relaxed its atoms and its period. A real interface has many local structures, and this is only one.", "method": "Plane-wave PAW DFT in our DFT code, with waves that fade out about a cutoff of 510 eV and end at 561, the one k-point (¼, ¼, ¼) and 0.01 eV of Gaussian smearing. A model of springs sketched routes for this step, with its possible partners and the sides from which they meet. A learned potential followed those, and proposed 4 routes. The meta-GGA r²SCAN took a single point at each one's top, and relaxed the ends of each, with all atoms free in a fixed lattice. It ran a climbing-image nudged elastic band of five inner images on 1 of them. The screened hybrid HSE06 then relaxed that route's ends and band again. The values in the double range-separated hybrid HISS are single points on HSE06's structures. A charge's periodic images are removed by this study's own solution of Komsa and Pasquarello's model for layered dielectrics. A band edge is the bulk's in the same functional, lined up by the potential in its layer. Every functional's start, top and end were solved with a search for lower electronic states. This is one step at one site of one model, and another mechanism can be lower. The energies have no vibrations, tunnelling or temperature.", "known_errors": "Against 10 measured activation energies of H₂'s reaction with dangling bonds and of the H's loss, with zero-point terms, HSE06 was 0.35 eV off on average (16% of their size). That missed our marks, but beat predicting no change between like cases. The others' mean misses were: HISS 0.36 eV (17%), r²SCAN 0.39 eV (18%). At the Si and Ge of a channel, its barriers counted from H₂ in the gas were on average 0.33 eV too low (21%), and its energies to free an H atom 0.48 eV too high (18%). Some of the measured barriers count from H₂ dissolved in the oxide, which could move that first error by 0.1 eV (6%) either way. Those are all in Si, SiGe, SiC or SiO₂, and no other material's, passivant's or step's energy was checked. This stack's HSE06 barrier for holes from Si into amorphous SiO₂, as a mean over its interfaces, is 0.74 eV (17%) under the median of 4 laboratories' measurements. This stack's HSE06 barrier for electrons from the valence edge of Si into amorphous SiO₂, as a mean over its interfaces, is 0.49 eV (12%) under the median of 2 laboratories' measurements. In 162 cases drawn at random, a wider search from another seed found a top over 0.1 eV lower in r²SCAN for 11, by up to 1.05 eV (65% of its barrier). In 124 cases, VASP's r²SCAN barrier on the same structures differed by 0.01 eV on average (0.9%). A site alone was relaxed once from the clean stack's structure, with no search for lower forms. ", "notes": ["In HSE06 the program warned that an end may lie above its minimum, which would make the barrier from it too low.", "In r²SCAN another route's start, with the reactants placed otherwise, lies 0.33 eV under this one's, so the barrier from there is that much higher."], "conventions": "The reaction energy is the end's less the start's. Each is this route's own local minimum, with the reactants or the products side by side, and their lowest form can lie well under it. Atoms keep their numbers in the clean stack, but for added ones and the site's own H, which follow those, and z runs across the layers. Each near atom is given in one periodic image, so a bond may cross the cell's edge. An IAO charge is an atom's charge in our DFT code's intrinsic atomic orbitals. This thin cell's gap is wider than the bulk's, so it can hold a carrier on atoms that it would leave in a thick layer.", "bonds_in_HSE06": {"broken": ["Si1–H259", "O227–H260"], "formed": ["H259–H260"]}, "barrier_eV": {"HSE06": 0.39, "HISS": 0.49, "r²SCAN": 0.27}, "reverse_barrier_eV": {"HSE06": 0.31, "HISS": 0.33, "r²SCAN": 0.38}, "reaction_energy_eV": {"HSE06": 0.08, "HISS": 0.16, "r²SCAN": -0.11}, "eV over the neutral dangling bond alone, H₂ in the gas and a hole at the valence edge of Si": {"start": {"HSE06": 0.01, "HISS": -0.17, "r²SCAN": 0.4}, "top": {"HSE06": 0.4, "HISS": 0.32, "r²SCAN": 0.67}, "end": {"HSE06": 0.09, "HISS": -0.02, "r²SCAN": 0.29}}, "agreement_of_the_functionals": {"spread_of_the_barrier": "0.22 eV, or 56% of HSE06's barrier", "all_give_the_reaction_energy_one_sign": false}, "paths": {"HSE06": {"distance_along_it_angstrom": [0.0, 0.63, 1.46, 2.09, 2.89, 3.65, 4.45], "uncorrected_energy_eV": [0.0, 0.42, 0.16, 0.17, 0.19, 0.19, 0.18], "lengths_angstrom": {"Si1–H259": [1.52, 1.67, 1.9, 2.1, 2.59, 2.93, 3.28], "O227–H260": [1.0, 1.41, 2.17, 2.5, 2.8, 3.06, 3.15], "H259–H260": [1.44, 0.91, 0.78, 0.77, 0.75, 0.75, 0.75]}}, "r²SCAN": {"distance_along_it_angstrom": [0.0, 0.57, 1.54, 2.44, 3.18, 4.3, 4.57], "uncorrected_energy_eV": [0.0, 0.29, 0.08, 0.05, 0.03, 0.0, 0.0], "lengths_angstrom": {"Si1–H259": [1.52, 1.67, 2.01, 2.54, 2.93, 3.28, 3.33], "O227–H260": [1.01, 1.41, 2.21, 2.56, 2.71, 3.04, 3.15], "H259–H260": [1.4, 0.91, 0.77, 0.75, 0.75, 0.74, 0.74]}}}, "hydrogen's_vibrations_in_r²SCAN": {"moving_atoms_with_all_others_held": ["H259", "H260"], "harmonic_modes_per_cm": {"start": [530, 604, 786, 1346, 1948, 2776], "top": ["364i", 416, 755, 1157, 1456, 2121], "end": [98, 154, 195, 247, 291, 4391]}, "zero_point_energy_to_add_eV": {"barrier": {"H": -0.129, "D": -0.091}, "reverse_barrier": {"H": 0.033, "D": 0.023}, "reaction_energy": {"H": -0.162, "D": -0.115}}}, "rates": {"about": "Estimates as (kT/h) exp(−barrier/kT), with any zero-point term above, and with no entropy or tunnelling. They are for atoms that already lie as at that end, so the supply of a reactant isn't in them. A barrier under 0.15 eV has none, nor has a path with no top between its ends, or an end that is held or that lies over a dip. The isotope ratio is from the harmonic partition functions of the modes above. An error of 0.1 eV is a factor of 18 at 125 °C, and of 6 at 400 °C.", "forward at 125 °C": {"log10_per_second": {"HSE06": 9.6, "HISS": 8.3}, "spread_in_decades": 1.3, "rate_over_that_with_D_for_every_moving_H": 3.2}, "forward at 400 °C": {"log10_per_second": {"HSE06": 11.2, "HISS": 10.4}, "spread_in_decades": 0.8, "rate_over_that_with_D_for_every_moving_H": 2.1}, "reverse at 125 °C": {"log10_per_second": {"HSE06": 8.6, "HISS": 8.3, "r²SCAN": 7.7}, "spread_in_decades": 0.9, "rate_over_that_with_D_for_every_moving_H": 1.9}, "reverse at 400 °C": {"log10_per_second": {"HSE06": 10.6, "HISS": 10.4, "r²SCAN": 10.1}, "spread_in_decades": 0.5, "rate_over_that_with_D_for_every_moving_H": 2.0}}, "electrons_in_HSE06": {"gap of Si, eV": 1.13, "start": {"iao_charges": {"H259": -0.14, "H260": 0.4, "Si1": 0.09, "O227": -0.74}}, "top": {"iao_charges": {"H259": -0.07, "H260": 0.25, "Si1": 0.18, "O227": -0.83}, "localised orbitals over the valence edge of Si": [{"eV": 1.15, "spin": "both", "filling": 0.0, "largest_shares": {"Si1": 0.15, "H260": 0.05, "H259": 0.04, "Si9": 0.04}}]}, "end": {"iao_charges": {"H259": 0.01, "H260": 0.0, "Si1": 0.22, "O227": -0.91}, "localised orbitals over the valence edge of Si": [{"eV": 0.21, "spin": "both", "filling": 0.0, "largest_shares": {"Si1": 0.4}}]}}, "ends_in_HSE06": {"start": [{"atom": "H259", "bonds_angstrom": {"Si1": 1.516}}, {"atom": "H260", "bonds_angstrom": {"O227": 1.001}}, {"atom": "Si1", "bonds_angstrom": {"H259": 1.516, "Si11": 2.33, "Si13": 2.358, "Si9": 2.435}, "bond_angles_degrees": [102.7, 106.5, 108.2, 108.5, 113.6, 116.8]}, {"atom": "O227", "bonds_angstrom": {"H260": 1.001, "Si171": 1.806, "Si173": 1.83}, "bond_angles_degrees": [102.2, 105.6, 149.8]}], "end": [{"atom": "H259", "bonds_angstrom": {"H260": 0.746}}, {"atom": "H260", "bonds_angstrom": {"H259": 0.746}}, {"atom": "Si1", "bonds_angstrom": {"Si11": 2.297, "Si13": 2.298, "Si9": 2.449}, "bond_angles_degrees": [109.6, 111.1, 124.2]}, {"atom": "O227", "bonds_angstrom": {"Si171": 1.643, "Si173": 1.643}, "bond_angles_degrees": [158.6]}]}, "near_atoms_in_HSE06_angstrom": {"start": {"H260": [0.29, -0.11, -0.38], "H259": [-0.74, 0.39, 0.48], "O227": [1.09, -0.34, -0.94], "Si1": [-1.09, 0.12, 1.93], "Si173": [2.07, 1.2, -0.87], "Si171": [1.0, -2.13, -1.2], "O190": [0.95, 2.32, -1.14], "O234": [0.75, -2.73, 0.25], "O178": [2.7, 1.28, 0.59], "O233": [-0.24, -2.68, -2.07], "Si13": [0.33, -1.35, 3.11], "Si3": [1.47, -2.88, 1.74], "Si11": [-0.87, 2.11, 3.13], "O236": [3.21, 1.16, -1.96], "O242": [2.37, -2.45, -1.96], "Si9": [-3.44, -0.49, 2.05], "O214": [-0.57, 0.41, -3.98], "O257": [3.0, -2.39, 1.35], "O184": [-2.41, 3.51, 0.64], "O188": [-4.13, -1.1, 0.68], "O206": [-3.96, 1.96, -0.92], "O244": [-2.53, -1.39, -3.92], "Si30": [-1.4, -2.0, 4.59], "Si19": [-3.32, -2.39, 3.35], "O187": [-5.21, -0.37, -1.49], "Si29": [-2.72, 1.78, 4.53]}, "top, those over 0.1 Å from the start": {"H260": [0.0, 0.0, 0.0], "Si1": [-1.08, 0.07, 2.02], "Si173": [1.99, 1.13, -0.86], "Si171": [0.99, -2.02, -1.17]}, "end, those over 0.1 Å from the start": {"H260": [-1.93, -0.37, -0.8], "H259": [-1.51, 0.21, -0.98], "O227": [1.21, -0.37, -1.01], "Si1": [-1.15, 0.03, 2.27], "Si173": [1.96, 1.08, -0.88], "Si171": [1.04, -1.99, -1.22], "Si13": [0.44, -1.41, 3.11], "Si3": [1.5, -2.92, 1.64], "O236": [3.16, 1.28, -1.93]}}, "run_times": ["r²SCAN relaxation in our DFT code (258 atoms): 66 s on 16 vCPUs (AMD EPYC).", "r²SCAN single point with a search for lower states in our DFT code, 5 runs (257 to 259 atoms): 119 to 292 s each on 16 vCPUs (AMD EPYC, Intel Xeon, Intel Xeon 6975P-C).", "sketches of the reaction's routes from a model of springs: 6 s on 2 vCPUs (AMD EPYC).", "searches for saddles and their ends with a learned potential, and not DFT (259 atoms): 17 s on one shared H100.", "r²SCAN single point in our DFT code, 4 runs (259 atoms): 34 to 132 s each on 16 vCPUs (AMD EPYC, AMD EPYC 9755, Intel Xeon).", "r²SCAN relaxation of a reaction's end in our DFT code, 9 runs (257 to 259 atoms): 97 to 297 s each on 16 vCPUs (AMD EPYC, AMD EPYC 9755, Intel Xeon, Intel Xeon 6975P-C).", "r²SCAN elastic band in our DFT code (259 atoms): 934 s on 16 vCPUs (AMD EPYC).", "HSE06 relaxation in our DFT code (258 atoms): 20 s on one H100.", "HSE06 single point with a search for lower states in our DFT code, 2 runs (257 to 258 atoms): 31 to 34 s each on one H200.", "HSE06 relaxation of a reaction's end in our DFT code, 2 runs (259 atoms): 826 to 1,130 s each on 16 vCPUs (Intel Xeon).", "HSE06 elastic band in our DFT code (259 atoms): 2,418 s on 32 vCPUs (AMD EPYC).", "HSE06 single point with a search for lower states in our DFT code, 3 runs (259 atoms): 645 to 1,157 s each on 32 vCPUs (AMD EPYC, Intel Xeon).", "HSE06 relaxation of a reaction's end in our DFT code (257 atoms): 19 s on one H200.", "HISS single point with a search for lower states in our DFT code, 3 runs (259 atoms): 563 to 705 s each on 32 vCPUs (AMD EPYC).", "HISS single point with a search for lower states in our DFT code (258 atoms): 60 s on one H200.", "HISS single point with a search for lower states in our DFT code (257 atoms): 80 s on one H100.", "r²SCAN displacements of hydrogen in our DFT code, 3 runs (259 atoms): 281 to 389 s each on 16 vCPUs (AMD EPYC)."]}